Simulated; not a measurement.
{"title": "The residual resistivity of Al3Li (L12) with a long-range order of 0.00", "composition, at.%": {"Li": 25.0, "Al": 75.0}, "the perfect crystal": "Al3Li (L12), Pm-3m (221)", "series": ["The residual resistivity of Al3Li (L12) as it loses its order", "The residual resistivity of aluminides with a long-range order of about 0"], "method": "The Kubo–Greenwood formula, summed by our own script on the levels and velocities of plane-wave PAW DFT in VASP 6.6.1, in r²SCAN, PBEsol and LDA, all on structures that PBEsol relaxed at 400 eV on 2×2×2 k-points. Each method has one self-consistent run on each cell, on 8 other inequivalent k-points, at 400 eV, with a Gaussian smearing of 0.1 eV and the PBE PAW datasets Li and Al. The runs have no spin, and no moments were tried. A periodic cell conducts perfectly by itself, so each one's conductivity, as a mean over directions, was summed with an added scattering rate η of 0.1 to 0.5 eV (a Lorentzian's half width), and fitted to 1/(ρ + aη) + cη. The result is the cells' mean ρ, and the extrapolation is our own. The atoms are at rest, so it leaves out phonons, as well as grain boundaries, surfaces, spin–orbit coupling and localisation beyond the cell.", "structures found by": "Three supercells of different shapes each had 52 Li and 156 Al sites. In each, 39 random atoms of each element swapped places. The long-range order is 1 less the shares of each element's sites that hold the other, so that 0 is random. Each cell was shaken and relaxed on the learned potential PET-MAD, and PBEsol then relaxed its atoms and its cell. The disorder is frozen in, and wasn't annealed. We didn't calculate whether the crystal would hold so much, or would hold it in this form, so a real film may instead have other defects, clusters or a second phase.", "our tests": "We compared about 680 of our results with about 3 defects for each 100 sites, in PBEsol, with the dilute limit by another method and program, which they needn't match exactly. In hosts with ample carriers, about 530 defects with no spin gave a median of 0.99 times that limit, with four fifths between 0.78 and 1.22 times, and all between 0.3 and 2.5. Another 70 weak scatterers, whose limit is under 5 µΩ·cm, gave 0.8 to 2.3 times, and 34 that were run with spin 0.2 to 1.9. In semimetals and other hosts with few carriers, 46 gave 0.1 to 3.3 times. That leaves out the cases that we call unresolved and ten whose guests lay in another place, and no larger amount was compared. The functionals share these errors, so their spread is no bound on them.", "lab check": "This method narrowly passed its lab check on crystals. r²SCAN (or PBEsol, for three with moments) was off by a factor of 1.32 on average, where our limit for passing is 1.35, against the measured residual resistivities of 21 crystals with 2 to 26% of vacancies or solutes. It gave 0.6 to 1.3 times the measured value, but 3.5 times for one nitride whose perfect crystal is unstable. It put in the right order all ten pairs that differ only in amount, and whose measured values differ by over 20%. None had interstitials or exchanged atoms, and none was of NiAl, TiN, Ru, Mo, Rh or Ir.", "results": {"r²SCAN": {"the residual resistivity, in µΩ·cm": 28.1, "the same from each cell alone, µΩ·cm": [26.7, 30.8, 26.8], "the same from η of 0.2 to 0.6 eV, µΩ·cm": 28.8, "states at the Fermi level, per eV and atom": 0.34, "the perfect crystal's states there": 0.32, "energy over the perfect crystal, eV per atom": 0.043}, "PBEsol": {"the residual resistivity, in µΩ·cm": 26.3, "the same from each cell alone, µΩ·cm": [24.9, 28.8, 25.1], "the same from η of 0.2 to 0.6 eV, µΩ·cm": 26.9, "states at the Fermi level, per eV and atom": 0.36, "the perfect crystal's states there": 0.33, "energy over the perfect crystal, eV per atom": 0.038}, "LDA": {"the residual resistivity, in µΩ·cm": 26.2, "the same from each cell alone, µΩ·cm": [24.8, 28.7, 25.1], "the same from η of 0.2 to 0.6 eV, µΩ·cm": 26.8, "states at the Fermi level, per eV and atom": 0.36, "the perfect crystal's states there": 0.32, "energy over the perfect crystal, eV per atom": 0.043}}, "the methods' range, as % of their mean": 7, "each element's rough share of the states at the Fermi level within the atoms' spheres, in r²SCAN, %": {"Li": 17, "Al": 83}, "the relaxed cells, in PBEsol": {"density, g/cm³": 2.25, "the perfect crystal's density, g/cm³": 2.28, "swelling over the perfect crystal with as many sites, % by volume (unsure by 0.5 points or more)": 1.4, "the largest principal strain of any cell against the perfect crystal, at equal volumes, % (unsure by up to 2 points)": 0.5, "rms move of the atoms from their sites, Å": 0.04, "shortest and typical distance from an atom of the first element to the nearest of the second, Å": {"Li–Li": [2.75, 2.83], "Li–Al": [2.74, 2.8], "Al–Al": [2.76, 2.81]}}, "the first cell": {"vectors, Å": [[-0.007, -12.057, -8.029], [-0.007, -8.054, 12.066], [-16.066, -0.011, 0.002]], "atoms, Å": [["Li", -12.06, -14.02, 2.03], ["Li", -10.05, -10.04, -4.01], ["Li", -12.05, -12.14, 0.01], ["Li", -10.02, -10.07, -0.03], ["Li", -12.08, -10.13, 2.03], ["Li", -12.04, -12.09, 4.06], ["Li", -12.06, -12.11, 8.06], ["Li", -12.05, -8.06, -4.0], ["Li", -10.01, -6.04, 0.04], ["Li", -10.09, -8.01, 2.02], ["Li", -10.09, -6.02, 3.97], ["Li", -10.07, -8.08, 6.1], ["Li", -10.07, -8.06, 10.04], ["Li", -10.02, -2.0, -0.01], ["Li", -10.06, -4.08, 1.97], ["Li", -12.08, -4.01, 4.03], ["Li", -10.08, -18.13, 4.03], ["Li", -6.04, -14.06, 0.04], ["Li", -8.03, -14.08, 6.06], ["Li", -6.03, -10.08, 0.01], ["Li", -8.05, -12.07, 4.06], ["Li", -6.01, -6.05, -4.0], ["Li", -7.97, -8.09, 4.01], ["Li", -8.0, -6.0, 6.05], ["Li", -6.02, -2.01, -0.04], ["Li", -8.02, -2.04, 2.01], ["Li", -6.03, -18.13, 4.05], ["Li", -6.03, -12.04, -6.02], ["Li", -2.03, -16.03, 2.03], ["Li", -4.05, -16.1, 4.03], ["Li", -4.09, -14.08, 6.04], ["Li", -2.02, -10.05, -4.02], ["Li", -1.99, -12.08, 2.05], ["Li", -2.04, -12.07, 6.04], ["Li", -2.06, -6.06, -4.0], ["Li", -4.0, -8.04, 8.03], ["Li", -2.02, -2.01, 0.01], ["Li", -4.0, -2.02, 2.0], ["Li", -4.02, -4.04, 4.03], ["Li", -16.06, -16.08, -0.02], ["Li", -0.02, -14.07, 2.02], ["Li", -16.05, -12.07, -4.03], ["Li", -14.06, -10.09, -0.02], ["Li", -0.01, -10.06, 2.04], ["Li", -14.09, -10.06, 4.07], ["Li", -16.04, -12.07, 8.06], ["Li", -14.06, -4.04, -1.99], ["Li", -0.02, -6.05, -1.98], ["Li", -14.07, -8.04, 2.03], ["Li", -0.01, -6.0, 6.05], ["Li", -14.08, -2.0, -0.01], ["Li", -0.02, -2.01, 1.99], ["Al", -12.03, -16.08, 0.05], ["Al", -10.04, -14.08, 0.01], ["Al", -10.05, -16.09, 2.04], ["Al", -12.06, -16.07, 4.0], ["Al", -10.05, -14.1, 4.05], ["Al", -10.07, -16.11, 6.03], ["Al", -12.07, -14.09, 6.04], ["Al", -12.03, -12.06, -4.05], ["Al", -10.05, -12.08, -2.02], ["Al", -12.05, -10.11, -2.01], ["Al", -9.99, -12.1, 2.06], ["Al", -10.04, -10.04, 4.05], ["Al", -10.06, -12.09, 6.06], ["Al", -12.06, -10.08, 6.07], ["Al", -10.06, -10.09, 8.08], ["Al", -10.04, -4.02, -1.98], ["Al", -12.07, -10.06, 10.07], ["Al", -10.04, -6.06, -4.01], ["Al", -10.02, -8.04, -1.97], ["Al", -12.05, -6.04, -2.0], ["Al", -12.08, -8.03, -0.07], ["Al", -12.17, -6.06, 1.99], ["Al", -12.04, -8.07, 4.08], ["Al", -12.02, -6.06, 6.04], ["Al", -12.06, -8.05, 8.06], ["Al", -10.02, -6.04, 8.06], ["Al", -12.07, -18.1, 2.02], ["Al", -12.07, -4.01, -0.03], ["Al", -12.06, -2.02, 2.0], ["Al", -10.05, -14.1, -4.04], ["Al", -10.05, -4.07, 6.03], ["Al", -12.05, -14.1, -2.0], ["Al", -12.09, -8.06, 12.05], ["Al", -10.05, -12.06, -6.04], ["Al", -12.05, -10.04, -6.06], ["Al", -8.01, -16.08, 0.02], ["Al", -6.02, -16.1, 2.05], ["Al", -8.02, -14.08, 2.05], ["Al", -8.05, -16.1, 4.05], ["Al", -6.04, -14.08, 4.05], ["Al", -6.06, -16.14, 6.04], ["Al", -8.05, -12.08, -4.04], ["Al", -6.03, -10.1, -4.02], ["Al", -6.01, -12.07, -1.96], ["Al", -8.04, -10.08, -2.01], ["Al", -8.04, -12.07, 0.04], ["Al", -6.03, -12.08, 2.03], ["Al", -8.04, -10.07, 2.03], ["Al", -6.04, -10.06, 4.04], ["Al", -6.02, -12.04, 6.04], ["Al", -8.03, -10.05, 6.04], ["Al", -8.05, -12.08, 8.03], ["Al", -6.03, -10.03, 8.05], ["Al", -6.02, -4.03, -2.02], ["Al", -8.02, -10.07, 10.06], ["Al", -8.04, -8.06, -4.02], ["Al", -6.03, -8.07, -1.98], ["Al", -8.0, -6.04, -2.02], ["Al", -8.0, -8.08, 0.02], ["Al", -5.99, -6.07, 0.01], ["Al", -5.99, -8.07, 2.03], ["Al", -7.96, -6.02, 2.01], ["Al", -6.01, -6.04, 4.03], ["Al", -6.03, -8.03, 6.03], ["Al", -8.05, -8.06, 8.03], ["Al", -6.04, -6.05, 8.04], ["Al", -6.0, -8.04, 10.05], ["Al", -8.06, -18.1, 2.05], ["Al", -7.99, -4.06, -0.04], ["Al", -6.0, -4.04, 2.01], ["Al", -8.07, -4.03, 4.05], ["Al", -6.05, -14.06, -4.03], ["Al", -6.05, -16.06, -2.01], ["Al", -8.04, -14.09, -1.98], ["Al", -8.05, -20.08, 3.99], ["Al", -8.05, -10.07, -6.03], ["Al", -4.05, -16.05, 0.01], ["Al", -2.05, -14.01, -0.02], ["Al", -4.02, -14.06, 2.04], ["Al", -2.04, -14.07, 4.08], ["Al", -2.03, -16.06, 6.03], ["Al", -4.03, -12.06, -4.02], ["Al", -2.02, -12.05, -2.04], ["Al", -4.01, -10.06, -1.98], ["Al", -4.04, -12.06, 0.04], ["Al", -2.0, -10.08, 0.03], ["Al", -4.0, -10.07, 2.01], ["Al", -4.02, -12.05, 4.06], ["Al", -2.0, -10.05, 4.05], ["Al", -4.01, -10.02, 6.04], ["Al", -4.05, -12.04, 8.06], ["Al", -2.01, -10.08, 8.02], ["Al", -2.02, -4.02, -2.01], ["Al", -4.02, -10.08, 10.07], ["Al", -4.03, -8.07, -4.01], ["Al", -2.0, -8.07, -1.99], ["Al", -4.02, -6.05, -2.02], ["Al", -4.02, -8.07, 0.03], ["Al", -2.02, -6.06, 0.0], ["Al", -2.0, -8.08, 2.04], ["Al", -3.99, -6.03, 2.03], ["Al", -4.01, -8.04, 4.02], ["Al", -2.02, -6.01, 4.04], ["Al", -2.01, -8.01, 6.06], ["Al", -4.02, -6.02, 6.02], ["Al", -2.03, -6.0, 8.06], ["Al", -2.01, -8.08, 10.01], ["Al", -4.02, -18.09, 2.01], ["Al", -4.01, -4.05, 0.01], ["Al", -2.01, -4.05, 2.01], ["Al", -2.02, -14.07, -4.04], ["Al", -2.02, -16.06, -1.99], ["Al", -4.05, -14.09, -2.04], ["Al", -3.97, -20.07, 3.99], ["Al", -2.0, -18.06, 4.02], ["Al", -2.0, -12.02, -6.03], ["Al", -4.0, -10.06, -6.02], ["Al", -14.07, -14.11, 0.03], ["Al", -14.07, -16.08, 2.01], ["Al", -0.01, -16.06, 4.03], ["Al", -14.06, -14.09, 4.02], ["Al", -14.04, -16.1, 6.06], ["Al", -16.05, -14.12, 6.06], ["Al", -14.04, -10.07, -4.04], ["Al", -14.06, -12.09, -2.02], ["Al", -16.05, -10.1, -2.0], ["Al", -0.01, -12.08, -0.01], ["Al", -14.18, -12.12, 2.05], ["Al", -0.02, -12.07, 4.1], ["Al", -14.07, -12.06, 6.08], ["Al", -0.01, -10.05, 6.05], ["Al", -14.07, -10.07, 8.1], ["Al", -0.03, -10.07, 10.09], ["Al", -0.02, -8.05, -4.0], ["Al", -14.05, -6.09, -4.01], ["Al", -14.1, -8.06, -1.99], ["Al", -0.02, -8.05, -0.01], ["Al", -14.11, -6.02, 0.01], ["Al", -0.02, -6.06, 2.03], ["Al", -0.05, -8.01, 4.08], ["Al", -14.08, -6.06, 4.04], ["Al", -14.08, -8.06, 6.04], ["Al", -16.07, -8.02, 8.05], ["Al", -14.05, -6.02, 8.02], ["Al", -14.09, -8.04, 10.07], ["Al", -0.03, -18.04, 2.0], ["Al", -0.03, -4.04, 0.01], ["Al", -14.08, -4.02, 2.03], ["Al", -16.05, -4.03, 4.03], ["Al", -14.05, -14.07, -4.03], ["Al", -14.04, -4.05, 6.04], ["Al", -16.07, -14.09, -2.01], ["Al", -0.04, -20.08, 4.01], ["Al", -14.08, -18.1, 4.03], ["Al", -14.08, -12.05, -6.04], ["Al", -0.02, -10.03, -6.03]]}, "run_times": ["relaxations with the learned potential PET-MAD, and not DFT, 4 runs (208 atoms): 23 to 45 s each on 4 vCPUs (AMD EPYC, Intel Xeon).", "PBEsol relaxation, in VASP, 4 runs (208 atoms): 136 to 443 s each on 32 vCPUs (AMD EPYC, Intel Xeon).", "r²SCAN single point with optical matrix elements, in VASP, 6 runs (208 atoms): 706 to 1,970 s each on 32 vCPUs (AMD EPYC, Intel Xeon).", "PBEsol single point with optical matrix elements, in VASP, 6 runs (208 atoms): 421 to 631 s each on 32 vCPUs (AMD EPYC, Intel Xeon).", "LDA single point with optical matrix elements, in VASP, 6 runs (208 atoms): 294 to 689 s each on 32 vCPUs (AMD EPYC, Intel Xeon)."]}